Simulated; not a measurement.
{"series": "Fluorite oxides with 4 Y on cation sites and 2 anion vacancies, in a cell of 32 formula units, as a (111) film at +2% strain", "what_changes": "the host", "about": "These values are gathered from the members' own records, and the series may have further members that aren't given here. A pair of members is compared in the methods that have both. The methods disagree on it if two put it in opposite orders, each by more than any stated margin, and it's otherwise too close to tell if one is within that margin. Signs are counted likewise. A percentage is null where the mean size is within the margin. Agreement between methods doesn't show that they're right.", "quantities": [{"quantity": "the monoclinic (P2₁/c) phase's energy over that of the polar phase in the film's named orientation, in meV per formula unit"}, {"quantity": "the tetragonal (P4₂/nmc) phase's energy over that of the polar phase in the film's named orientation, in meV per formula unit"}, {"quantity": "the best-oriented polar phase's energy over that of the polar phase in the film's named orientation, in meV per formula unit"}, {"quantity": "the polar phase's gap, in eV", "methods_and_checks": ["DFT, from structures that the learned potential PET-MAD proposed. Each semilocal functional has its own relaxations, and any other method is a single point on those of r²SCAN+rVV10. A film is a bulk cell, strained from its own composition's stress-free polar phase. The gap counts a defect's level. The nearest checks against measurements follow. The HSE06 gap, against a film of Hf0.5Zr0.5O2: 6% too high on 1 value (mark 10%). This met our marks."], "members": [{"member": "Hf0.5Zr0.5O2", "note": "The polar phase isn't kept in LDA. Its own record lists a doubt. The cell that is listed as the polar phase is strongly distorted, and lies 28% of the way to the tetragonal phase.", "r²SCAN+rVV10": 4.14, "r²SCAN": 4.19, "PBEsol": 3.72, "HSE06": 5.27}, {"member": "HfO2", "r²SCAN+rVV10": 4.26, "r²SCAN": 4.34, "PBEsol": 3.82, "LDA": 3.79, "HSE06": 5.4}, {"member": "ZrO2", "note": "The polar phase isn't kept in LDA. Its own record lists a doubt. The cell that is listed as the polar phase is strongly distorted, and lies 28% of the way to the tetragonal phase. Of two searches for the stress-free polar phase, before any neutral vacancy was added, the less distorted cell was kept, which lay 15% of the way to another phase or variant. The other, at 28%, was 20 meV per formula unit lower in r²SCAN+rVV10.", "r²SCAN+rVV10": 3.93, "r²SCAN": 3.98, "PBEsol": 3.5, "HSE06": 5.02}], "agreement": {"margin": 0.03, "all methods": {"on_each_member's_sign": {"agree": 3, "disagree": 0}, "on_each_pair's_order": {"agree": 3, "disagree": 0}}, "r²SCAN against r²SCAN+rVV10": {"on_each_member's_sign": {"agree": 3, "disagree": 0}, "on_each_pair's_order": {"agree": 3, "disagree": 0}, "mean_difference": 0.06, "mean_absolute_difference_as_percent_of_the_mean_size": 1.5, "mean_absolute_difference_in_changes_between_members_as_percent_of_their_mean_size": 9.1}, "PBEsol against r²SCAN+rVV10": {"on_each_member's_sign": {"agree": 3, "disagree": 0}, "on_each_pair's_order": {"agree": 3, "disagree": 0}, "mean_difference": -0.43, "mean_absolute_difference_as_percent_of_the_mean_size": 10.5, "mean_absolute_difference_in_changes_between_members_as_percent_of_their_mean_size": 6.1}, "HSE06 against r²SCAN+rVV10": {"on_each_member's_sign": {"agree": 3, "disagree": 0}, "on_each_pair's_order": {"agree": 3, "disagree": 0}, "mean_difference": 1.12, "mean_absolute_difference_as_percent_of_the_mean_size": 27.3, "mean_absolute_difference_in_changes_between_members_as_percent_of_their_mean_size": 15.2}}}, {"quantity": "the barrier to uniform reversal across the cation planes, in meV per formula unit"}, {"quantity": "the barrier on the lowest free path found, in meV per formula unit"}, {"quantity": "the polarisation that reverses across the cation planes, in μC/cm²", "methods_and_checks": ["DFT, from structures that the learned potential PET-MAD proposed. Each semilocal functional has its own relaxations, and any other method is a single point on those of r²SCAN+rVV10. A film is a bulk cell, strained from its own composition's stress-free polar phase. The nearest checks against measurements follow, for r²SCAN+rVV10. The polarisation by the tetragonal route, against spontaneous ones inferred from Y-doped HfO2 films: 12% off on 3 values (mark 20%). This met our marks. That polarisation, against √3 times the remanent one of (111) HfO2 films with Ce, Y or Zr: 2.1 times as large on 5 values (mark 20%); the changes are 46% off; 2 of 2 go the right way. This missed our marks. A remanent value counts only the part of a film that is polar and switches."], "members": [{"member": "Hf0.5Zr0.5O2", "note": "The polar phase isn't kept in LDA. Its own record lists a doubt. The cell that is listed as the polar phase is strongly distorted, and lies 28% of the way to the tetragonal phase.", "r²SCAN": 74.8, "PBEsol": 73.9}, {"member": "HfO2", "r²SCAN+rVV10": 72.9, "PBEsol": 72.7, "LDA": 73.3}, {"member": "ZrO2", "note": "No value, as the reversed state relaxed to a structure nearer to the tetragonal phase."}]}]}